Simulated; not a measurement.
{"formula": "AgSb2F11", "space_group": "I4/mcm", "property": "band gap under pressure", "method": {"name": "r²SCAN, from cells of slightly less and more volume with the shape and atoms relaxed, at 0 K", "program": "dft", "known_error": "In our tests of r²SCAN on nine mostly stiff crystals without moments, the gap's dE/d ln V was on average 1.0 eV from the measured one and its dE/dP 7 meV per GPa, though a soft crystal's error per GPa can be many times that."}, "notes": ["The slopes leave out spin–orbit coupling, which can change them.", "The remaining notes are on the crystal's structure and ground state.", "r²SCAN puts Cu's and Ag's filled d levels too high, so such a compound's gap is typically 1 to 2 eV too narrow, and can close.", "With spin–orbit coupling a gap in r²SCAN is usually too narrow, so it needn't be nearer the real one than the gap without."], "structure": {"cell": {"a": 9.122, "c": 10.527}, "sites": [["Ag", "4a", 0, 0, 0.25], ["Sb", "8h", 0.1594, 0.6594, 0], ["F", "4d", 0, 0.5, 0], ["F", "8h", 0.3032, 0.8032, 0], ["F", "32m", 0.0519, 0.2428, 0.3728]], "relaxed_in": "r²SCAN", "starting_structure": "a calculated one from the Alexandria database"}, "values": {"gap_slope_with_pressure_meV_per_GPa": -172, "gap_slope_with_log_volume_eV": 5.03, "least_direct_gap_slope_with_log_volume_eV": 4.64, "hydrostatic_bulk_modulus_GPa": 29.2}, "ground_state": {"method": "r²SCAN", "program": "dft", "energy_above_hull_meV_per_atom": 18, "band_gap_eV": 2.25, "band_gap_with_spin_orbit_eV": 2.1, "magnetic_order": "none"}, "notes_on_the_results": {"notes": ["With 2% less and more volume (steps of 0.02 in ln V), and the shape and atoms relaxed, the pressure changes by +0.64 and −0.53 GPa, which is a bulk modulus of 29.2 GPa. Each 1% of volume changes a by 0.23% and c by 0.53%.", "The r²SCAN gap changes by −99 meV when squeezed and by +102 meV when stretched, so dE/d ln V is 5.03 eV and dE/dP is −172.0 meV per GPa.", "The least direct gap changes by −92 meV when squeezed and by +94 meV when stretched, so its dE/d ln V is 4.64 eV and its dE/dP is −158.7 meV per GPa."]}, "run_times": {"this_property": ["r²SCAN relaxation in a fixed cell, 5 runs (28 atoms, 5×5×5 k-mesh): from 12 s (1 step) to 28 s (5 steps) on 16 vCPUs, summing to 88 s.", "r²SCAN single point with band energies, 3 runs (28 atoms, 3×3×3 k-mesh, bands at 32 k-points): 9 to 11 s each on 16 vCPUs (AMD EPYC), summing to 30 s.", "Together these used 31 vCPU-minutes."]}}